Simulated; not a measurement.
{"formula": "IrSbTe", "space_group": "P2_13", "property": "point defect", "of": {"defect": "Se on Te's site"}, "method": {"name": "r²SCAN supercell at one k-point, searched from several starting structures in PBEsol, corrected for its size, and set against HSE06's band edges", "program": "VASP 6.6.1, with our DFT code for the band edges and the permittivity, and pydefect 0.10.1 for the correction", "known_error": "This sort of defect wasn't checked systematically, but donors' levels deeper than 0.1 eV were 0.4 eV from measured ones on average, and anion vacancies' 0.6 eV; formation energies were 0.5 eV off for Schottky and Frenkel pairs, nearly all in halides, and a like calculation of neutral oxygen vacancies was 0.8 eV off."}, "notes": ["An electron that might trap itself beside it wasn't sought. Only the nearest neighbours are listed, so longer bonds may be left out."], "caution": "Some of these results are doubtful; see the notes after them.", "structure": {"cell": {"a": 6.448}, "sites": [["Ir", "4a", 0.0021, 0.0021, 0.0021], ["Sb", "4a", 0.6268, 0.6268, 0.6268], ["Te", "4a", 0.3749, 0.3749, 0.3749]], "relaxed_in": "r²SCAN", "starting_structure": "a calculated one from the Materials Project"}, "values": {"host_band_gap_eV": 1.26, "stable_charges": [0], "transition_levels": [], "formation_energy_with_fermi_level_at_valence_band_top_eV": {"0": 0.17}, "formation_energy_with_fermi_level_in_mid_gap_eV": 0.17, "growth_for_these_energies": {"favours_the_defect": "most", "chemical_potentials_from_elements_at_0_K_eV": {"Se": -0.25, "Te": -0.05}, "in_equilibrium_with": ["solid IrSbSe from the Materials Project"]}}, "ground_state": {"method": "r²SCAN", "program": "our DFT code", "energy_above_hull_meV_per_atom": 0, "magnetic_order": "none"}, "notes_on_the_results": {"notes": ["Charges from +2 to −2 were calculated, in a supercell of 48 atoms whose images lie 11.2 Å apart. There, at one mean-value k-point, away from Γ, VASP relaxed 13 defect structures with PBEsol, and then, with r²SCAN, the best at each charge that the defect held. A relaxation stops, often at its first step in the second functional, once it is predicted to gain under 4 meV more in the first or 8 meV in the second, and that gain is counted. One that runs out of steps may have up to 50 meV left. The size correction (after Kumagai and Oba) uses a static permittivity of 23.", "Aligned by the mean electrostatic potential, HSE06's valence-band top lies 0.24 eV below r²SCAN's, and its conduction-band bottom 0.09 eV above r²SCAN's, whose gap is 0.93 eV with the supercell's settings. These values leave out spin–orbit coupling, which narrows the ground state's gap by 0.03 eV. Unless it is said below, a deep level stays put while those edges move, so its depth changes by that edge's shift.", "The defect is neutral at every Fermi level, with no level in the gap.", "At a charge of 0, it has 3 Ir at 2.65 Å and 1 Sb at 2.71 Å, where Te had 3 Ir at 2.69 Å and 1 Sb at 2.81 Å.", "Another form of this crystal is 4 meV per atom lower, so this one may be unstable to a distortion that this supercell can't hold.", "The remaining notes are on the crystal's structure and ground state.", "Without spin–orbit coupling, a narrow gap in r²SCAN of a compound of Sb, Te, Hg or Tl can be too wide as well as too narrow."]}, "run_times": {"this_property": ["Our DFT code, r²SCAN single point (12 atoms, 32 k-points): 9 s on 4 vCPUs (AMD EPYC).", "Our DFT code, HSE06 single point with band energies (12 atoms, 54 k-points, bands at 3 k-points): 92 s on 16 vCPUs (AMD EPYC).", "Our DFT code, r²SCAN single point with band energies (12 atoms, 5×5×5 k-mesh, bands at 4 k-points): 13 s on 4 vCPUs (AMD EPYC).", "Our DFT code, r²SCAN DFPT Γ-point phonons, permittivity and Born charges with their ground state (12 atoms, 5×5×5 k-mesh, further k-points of its own for the field's response): 53 s on 16 vCPUs (AMD EPYC).", "pydefect, finite-size charge corrections, 12 runs: 2 to 3 s each on 4 vCPUs, summing to 33 s.", "Its runs, timed or not, include those on the perfect crystal, and any on an element, but not those behind its hull of competing phases."]}}